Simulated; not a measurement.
{"formula": "CaYSi2", "space_group": "Cmcm", "property": "Bader charges", "method": {"name": "r²SCAN, with Bader's analysis of the density", "program": "our DFT code", "known_error": "In our tests on over 100 crystals, our DFT code's and VASP's mean charges of an element differed by 0.01 e in the median, and by about 0.3 e at most, in perchlorates, where our DFT code's match a calculation with all the electrons."}, "notes": ["A Bader charge is not an oxidation state: in a salt it's usually smaller, and in an alloy it also counts how the atoms share the space.", "Our own script averages the atoms' charges, and gives any maximum of the density on a bond between two like atoms of a non-metal or metalloid to those atoms.", "Electrons between the atoms, as in an electride, count as an atom's unless the density has a maximum there."], "caution": "The crystal's structure or ground state is in some doubt; see the notes after the results.", "values": {"mean_charges_e": {"Ca": 1.32, "Y": 1.39, "Si": -1.35}, "mean_basin_volumes_Å3": {"Ca": 15.5, "Y": 19.0, "Si": 28.9}}, "structure": {"cell": {"a": 4.301, "b": 13.447, "c": 6.381}, "sites": [["Ca", "4c", 0, 0.2256, 0.25], ["Y", "4c", 0, 0.9515, 0.25], ["Si", "8f", 0, 0.4128, 0.5617]], "relaxed_in": "r²SCAN", "starting_structure": "a calculated one from the Alexandria database"}, "ground_state": {"method": "r²SCAN", "program": "our DFT code", "energy_above_hull_meV_per_atom": 35, "magnetic_order": "antiferromagnetic"}, "notes_on_the_results": {"notes": ["The remaining notes are on the crystal's structure and ground state.", "Only some starts reach its moments, and DFT often gives such a metal moments that the real one lacks, so this one's may not be real."]}, "run_times": {"this_property": ["Our DFT code, r²SCAN single point with Bader charges, 2 runs (16 atoms, 252 k-points, spin-polarised): 47 to 74 s each on 16 vCPUs (Intel Xeon)."]}}